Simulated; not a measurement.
{"formula": "Ca2Pt2Ge", "space_group": "Fdd2", "property": "Bader charges", "method": {"name": "r²SCAN, with Bader's analysis of the density", "program": "our DFT code", "known_error": "In our tests on over 100 crystals, our DFT code's and VASP's mean charges of an element differed by 0.01 e in the median, and by about 0.3 e at most, in perchlorates, where our DFT code's match a calculation with all the electrons."}, "notes": ["A Bader charge is not an oxidation state: in a salt it's usually smaller, and in an alloy it also counts how the atoms share the space.", "Our own script averages the atoms' charges, and gives any maximum of the density on a bond between two like atoms of a non-metal or metalloid to those atoms.", "Electrons between the atoms, as in an electride, count as an atom's unless the density has a maximum there.", "The values leave out spin–orbit coupling."], "values": {"mean_charges_e": {"Ca": 1.4, "Pt": -1.33, "Ge": -0.15}, "mean_basin_volumes_Å3": {"Ca": 14.0, "Pt": 28.3, "Ge": 22.0}}, "structure": {"cell": {"a": 9.804, "b": 15.662, "c": 5.562}, "sites": [["Ca", "16b", 0.0836, 0.2041, 0], ["Pt", "16b", 0.0896, 0.1265, 0.5016], ["Ge", "8a", 0, 0, 0.275]], "relaxed_in": "r²SCAN", "starting_structure": "a guess, made by putting other elements into another crystal's structure, and relaxing or resizing it with learned potentials"}, "ground_state": {"method": "r²SCAN", "program": "our DFT code", "energy_above_hull_meV_per_atom": 10, "magnetic_order": "none"}, "notes_on_the_results": {"notes": ["The remaining notes are on the crystal's structure and ground state.", "The crystal lies 10 meV per atom above another structure of this formula, one from the Materials Project in space group C2/c."]}, "run_times": {"this_property": ["Our DFT code, r²SCAN single point with Bader charges (10 atoms, 480 k-points): 72 s on 4 vCPUs (Intel Xeon)."]}}